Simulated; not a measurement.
{"material": "Ni(001) on YOF(0001) (rhombohedral oxyfluoride structure)", "family": "metal films on oxides and halides", "design": {"metal": "Ni(001)", "substrate": "YOF(0001)"}, "interface": "Ni(001) on YOF(0001) (rhombohedral oxyfluoride structure)", "metal_structure": "fcc", "model": "A clean film on a clean face, at 0 K. It is strained to a common cell with at least six of its atoms to a layer, and never to a smaller one or a multiple of that, even where the two lattices match, so it usually meets the face at many different sites. The work of adhesion is the work to part them, or twice the metal's surface energy if that is less. The contact angle follows from it by the Young–Dupré equation.", "method": "r²SCAN+rVV10 with PAW at 450 eV, in the DFT code. The learned potential PET-MAD searched for the face's reconstruction and the film's placing, and DFT relaxed the lowest that it found, with the ceramic's lower half held and the film's outer layers rigid. There is no dipole correction. Each material's crystal and surface energy, and an insulator's band edges, were calculated once beforehand, and aren't among this design's timed runs.", "check_against_measurements": {"summary": "The work of adhesion was compared with published wetting, mostly read at second hand (Harding 1970, Ogino 1973, Li 1992, Gladkikh 2015, and others). Nearly all is of liquid drops, whose works were divided by 0.78, the median ratio of the liquids' measured tensions to the calculated surface energies. On 46 pairs, changes were 0.73 J/m² off, against 0.84 for predicting none, but changes of substrate alone were no better than predicting none, and Fe, Co and Ni on silica came out about 1 J/m² too low. So the least change is supported only for a change of metal. A single contact angle, fitted to all pairs, does better, at 0.60. Pairs that reacted in the laboratory were left out, though some are allowed here, such as Ti on MgO. The angle was not scored, and the height and the barrier are unchecked. Three pairs that were found later, on Y₂O₃ and BaTiO₃, were missed by 0.4 to 0.6 J/m², and leave those figures nearly as they are. Only 16 of the listed crystals were compared, so the rest are unchecked, as are films of Sb, Bi and compounds.", "properties": {"work of adhesion": {"bar": "missed, with an error in a change of 0.73 J/m² where at most 0.45 was allowed, and 73% of signs right where 80% were needed", "least_change_taken_as_resolved": "0.8 J/m²"}}, "failed": {"a work of adhesion's change between two substrates": "an error in a change of 0.68 J/m², against a bar of 0.45 and 0.60 for predicting no change"}}, "warnings": ["The pair was screened for reactions by a potential with no spin, which can miss this metal's."], "work_of_adhesion_J_per_m2": 0.65, "work_to_part_J_per_m2": 0.65, "work_to_part_before_sides_relax_J_per_m2": 0.76, "work_to_part_by_PET_MAD_J_per_m2": 0.38, "given_back_as_sides_relax_J_per_m2": {"film": 0.07, "ceramic": 0.04}, "contact_angle_degrees": 141, "metal_surface_energy_J_per_m2": 2.91, "ceramic_surface_energy_mean_of_both_faces_J_per_m2": 0.68, "first_layer_above_highest_ceramic_atom_angstrom": 2.09, "first_layer_to_nearest_ceramic_atom": {"Ni–F": {"least_angstrom": 2.08, "mean_angstrom": 2.56, "film_atoms": 12, "film_atoms_near_the_least": 5, "near_means_within_angstrom": 0.35}, "Ni–Y": {"least_angstrom": 3.29, "mean_angstrom": 3.48, "film_atoms": 12, "film_atoms_near_the_least": 11, "near_means_within_angstrom": 0.35}, "Ni–O": {"least_angstrom": 3.82, "mean_angstrom": 4.01, "film_atoms": 12, "film_atoms_near_the_least": 9, "near_means_within_angstrom": 0.35}}, "in_the_top_angstrom_of_a_cell_of_the_bare_face": "1 F", "area_angstrom2": 74.5, "film_principal_strains": [0.0518, -0.0178], "angle_as_laid_between_film_shortest_in_plane_bond_and_face_shortest_repeat_degrees": 0.0, "k_mesh": [4, 3, 1], "electron_barrier_with_HSE06_edges_eV": 2.94, "ceramic_HSE06_gap_on_its_mesh_eV": 6.66, "barrier_range_over_the_middle_atoms_eV": 0.14, "barrier_definition": "The bulk's HSE06 conduction edge, lined up on the electrostatic potential at the slab's middle atoms, less the slab's r²SCAN+rVV10 Fermi level. The range is the span of those atoms' line-ups. That span is between single sites of a thin, relaxed slab, and isn't the mean's error. In 173 test designs the innermost atoms alone moved the mean by at most about 0.25 eV.", "bulk_HSE06_and_r2SCAN_edges_seconds_on_16_CPUs": 13, "crystals": ["YOF is indexed in R-3m, with a = 3.786 Å, c = 18.834 Å, as DFT relaxed it. It started from the Crystallography Open Database's entry 2106385, which PET-MAD relaxed first."], "structure_relaxed_by_PET_MAD": {"cell_angstrom": [[-3.786, 6.558, 0.0], [-7.572, -6.558, 0.0], [0.0, 0.0, 29.443]], "elements": ["F", "F", "F", "F", "F", "F", "Y", "Y", "Y", "Y", "Y", "Y", "O", "O", "O", "O", "O", "O", "O", "O", "O", "O", "O", "O", "Y", "Y", "Y", "Y", "Y", "Y", "F", "F", "F", "F", "F", "F", "F", "F", "F", "F", "F", "F", "Y", "Y", "Y", "Y", "Y", "Y", "O", "O", "O", "O", "O", "O", "O", "O", "O", "O", "O", "O", "Y", "Y", "Y", "Y", "Y", "Y", "F", "F", "F", "F", "F", "F", "Ni", "Ni", "Ni", "Ni", "Ni", "Ni", "Ni", "Ni", "Ni", "Ni", "Ni", "Ni", "Ni", "Ni", "Ni", "Ni", "Ni", "Ni", "Ni", "Ni", "Ni", "Ni", "Ni", "Ni", "Ni", "Ni", "Ni", "Ni", "Ni", "Ni", "Ni", "Ni", "Ni", "Ni", "Ni", "Ni", "Ni", "Ni", "Ni", "Ni", "Ni", "Ni", "Ni", "Ni", "Ni", "Ni", "Ni", "Ni"], "positions_angstrom": [[-7.573, -0.001, 5.5], [-5.68, 3.278, 5.5], [-5.68, -3.28, 5.5], [-3.787, -0.001, 5.5], [-1.894, 3.278, 5.5], [-3.787, 6.556, 5.5], [-5.68, 1.092, 6.562], [-3.786, 4.37, 6.562], [-3.786, -2.187, 6.562], [-1.894, 1.092, 6.562], [-7.572, -2.187, 6.562], [-9.466, 1.092, 6.562], [-3.787, 2.185, 7.126], [-9.466, -1.094, 7.126], [-1.894, -1.094, 7.126], [-7.573, -4.373, 7.126], [-5.68, -1.094, 7.126], [-7.573, 2.185, 7.126], [-5.679, 1.092, 8.813], [-3.786, 4.371, 8.813], [-3.786, -2.187, 8.813], [-1.893, 1.092, 8.813], [-7.572, -2.187, 8.813], [-9.465, 1.092, 8.813], [-3.786, 2.185, 9.375], [-9.465, -1.094, 9.375], [-1.893, -1.094, 9.375], [-7.572, -4.372, 9.375], [-5.679, -1.094, 9.375], [-7.572, 2.185, 9.375], [-7.572, 0.0, 10.426], [-5.679, 3.279, 10.426], [-5.679, -3.279, 10.426], [-3.786, 0.0, 10.426], [-1.893, 3.279, 10.426], [0.0, 0.0, 10.426], [-3.787, 2.183, 11.839], [-9.471, -1.095, 11.844], [-1.897, -1.094, 11.837], [-7.583, -4.377, 11.835], [-5.674, -1.081, 11.833], [-7.564, 2.186, 11.836], [-7.572, 0.007, 12.851], [-5.688, 3.283, 12.867], [-5.675, -3.275, 12.849], [-3.791, -0.008, 12.865], [-1.898, 3.273, 12.848], [-3.79, 6.555, 12.858], [-5.669, 1.101, 13.46], [-3.801, 4.364, 13.445], [-3.793, -2.188, 13.448], [-1.904, 1.079, 13.447], [-7.56, -2.186, 13.416], [-9.472, 1.104, 13.425], [-7.592, 0.006, 15.114], [-5.717, 3.297, 15.183], [-5.666, -3.277, 15.159], [-3.791, -0.037, 15.181], [-1.879, 3.282, 15.11], [-3.765, 6.558, 15.149], [-5.684, 1.094, 15.704], [-3.778, 4.359, 15.688], [-3.802, -2.19, 15.724], [-1.898, 1.099, 15.687], [-7.575, -2.18, 15.65], [-9.468, 1.09, 15.673], [-3.764, 2.198, 16.662], [-9.414, -1.167, 16.79], [-1.778, -1.032, 16.829], [-7.59, -4.332, 16.756], [-5.811, -1.05, 16.799], [-7.618, 2.094, 16.808], [-10.457, 5.861, 18.787], [-8.285, 6.99, 18.944], [-6.12, 8.075, 18.946], [-11.464, 2.604, 18.755], [-9.236, 3.677, 18.919], [-7.082, 4.761, 18.964], [-4.873, 5.888, 18.792], [-10.202, 0.45, 18.915], [-7.97, 1.508, 18.775], [-9.548, 9.168, 18.948], [-7.382, 10.254, 18.936], [-12.77, 4.814, 18.757], [-12.225, 6.435, 20.465], [-10.059, 7.498, 20.518], [-7.839, 8.619, 20.561], [-5.599, 9.746, 20.497], [-11.019, 4.242, 20.472], [-8.799, 5.332, 20.541], [-6.566, 6.426, 20.546], [-4.375, 7.52, 20.496], [-9.736, 2.058, 20.523], [-7.523, 3.116, 20.541], [-5.311, 4.268, 20.54], [-3.114, 5.35, 20.512], [-10.52, 5.883, 22.21], [-8.312, 6.976, 22.21], [-6.104, 8.069, 22.21], [-11.467, 2.604, 22.21], [-9.258, 3.697, 22.21], [-7.05, 4.79, 22.21], [-4.842, 5.883, 22.21], [-10.205, 0.418, 22.21], [-7.996, 1.511, 22.21], [-9.574, 9.162, 22.21], [-7.366, 10.254, 22.21], [-12.729, 4.79, 22.21], [-12.256, 6.429, 23.943], [-10.047, 7.522, 23.943], [-7.839, 8.615, 23.943], [-5.63, 9.708, 23.943], [-10.994, 4.243, 23.943], [-8.785, 5.336, 23.943], [-6.577, 6.429, 23.943], [-4.368, 7.522, 23.943], [-9.732, 2.058, 23.943], [-7.523, 3.15, 23.943], [-5.315, 4.243, 23.943], [-3.106, 5.336, 23.943]]}, "structure_relaxed_by_DFT": {"cell_angstrom": [[-3.786, 6.558, 0.0], [-7.572, -6.558, 0.0], [0.0, 0.0, 29.443]], "elements": ["F", "F", "F", "F", "F", "F", "Y", "Y", "Y", "Y", "Y", "Y", "O", "O", "O", "O", "O", "O", "O", "O", "O", "O", "O", "O", "Y", "Y", "Y", "Y", "Y", "Y", "F", "F", "F", "F", "F", "F", "F", "F", "F", "F", "F", "F", "Y", "Y", "Y", "Y", "Y", "Y", "O", "O", "O", "O", "O", "O", "O", "O", "O", "O", "O", "O", "Y", "Y", "Y", "Y", "Y", "Y", "F", "F", "F", "F", "F", "F", "Ni", "Ni", "Ni", "Ni", "Ni", "Ni", "Ni", "Ni", "Ni", "Ni", "Ni", "Ni", "Ni", "Ni", "Ni", "Ni", "Ni", "Ni", "Ni", "Ni", "Ni", "Ni", "Ni", "Ni", "Ni", "Ni", "Ni", "Ni", "Ni", "Ni", "Ni", "Ni", "Ni", "Ni", "Ni", "Ni", "Ni", "Ni", "Ni", "Ni", "Ni", "Ni", "Ni", "Ni", "Ni", "Ni", "Ni", "Ni"], "positions_angstrom": [[-7.573, -0.001, 5.5], [-5.68, 3.278, 5.5], [-5.68, -3.28, 5.5], [-3.787, -0.001, 5.5], [-1.894, 3.278, 5.5], [-3.787, 6.556, 5.5], [-5.68, 1.092, 6.562], [-3.786, 4.37, 6.562], [-3.786, -2.187, 6.562], [-1.894, 1.092, 6.562], [-7.572, -2.187, 6.562], [-9.466, 1.092, 6.562], [-3.787, 2.185, 7.126], [-9.466, -1.094, 7.126], [-1.894, -1.094, 7.126], [-7.573, -4.373, 7.126], [-5.68, -1.094, 7.126], [-7.573, 2.185, 7.126], [-5.679, 1.092, 8.813], [-3.786, 4.371, 8.813], [-3.786, -2.187, 8.813], [-1.893, 1.092, 8.813], [-7.572, -2.187, 8.813], [-9.465, 1.092, 8.813], [-3.786, 2.185, 9.375], [-9.465, -1.094, 9.375], [-1.893, -1.094, 9.375], [-7.572, -4.372, 9.375], [-5.679, -1.094, 9.375], [-7.572, 2.185, 9.375], [-7.572, 0.0, 10.426], [-5.679, 3.279, 10.426], [-5.679, -3.279, 10.426], [-3.786, 0.0, 10.426], [-1.893, 3.279, 10.426], [0.0, 0.0, 10.426], [-3.788, 2.183, 11.792], [-9.473, -1.094, 11.798], [-1.898, -1.094, 11.793], [-7.586, -4.38, 11.791], [-5.677, -1.082, 11.789], [-7.567, 2.183, 11.79], [-7.575, 0.006, 12.821], [-5.691, 3.284, 12.839], [-5.676, -3.276, 12.827], [-3.792, -0.013, 12.839], [-1.9, 3.272, 12.822], [-3.792, 6.555, 12.835], [-5.67, 1.101, 13.411], [-3.801, 4.365, 13.401], [-3.796, -2.19, 13.399], [-1.907, 1.079, 13.407], [-7.563, -2.188, 13.371], [-9.475, 1.104, 13.385], [-7.594, 0.004, 15.054], [-5.724, 3.301, 15.117], [-5.668, -3.272, 15.11], [-3.799, -0.048, 15.121], [-1.88, 3.285, 15.057], [-3.772, 6.558, 15.095], [-5.682, 1.097, 15.655], [-3.783, 4.357, 15.653], [-3.8, -2.193, 15.695], [-1.905, 1.098, 15.653], [-7.58, -2.179, 15.614], [-9.468, 1.086, 15.642], [-3.775, 2.193, 16.54], [-9.424, -1.153, 16.702], [-1.805, -1.042, 16.747], [-7.587, -4.333, 16.668], [-5.834, -1.037, 16.74], [-7.599, 2.093, 16.714], [-10.48, 5.889, 18.736], [-8.274, 7.002, 18.919], [-6.097, 8.08, 18.933], [-11.471, 2.611, 18.706], [-9.234, 3.675, 18.903], [-7.074, 4.768, 18.919], [-4.824, 5.894, 18.737], [-10.193, 0.451, 18.897], [-7.987, 1.51, 18.722], [-9.542, 9.178, 18.92], [-7.364, 10.258, 18.918], [-12.749, 4.799, 18.721], [-12.212, 6.434, 20.45], [-10.046, 7.507, 20.498], [-7.834, 8.621, 20.538], [-5.593, 9.75, 20.496], [-11.006, 4.249, 20.461], [-8.787, 5.337, 20.509], [-6.556, 6.431, 20.519], [-4.366, 7.526, 20.485], [-9.724, 2.056, 20.509], [-7.517, 3.135, 20.509], [-5.302, 4.269, 20.514], [-3.107, 5.349, 20.494], [-10.512, 5.889, 22.234], [-8.303, 6.982, 22.234], [-6.095, 8.075, 22.234], [-11.458, 2.61, 22.234], [-9.25, 3.703, 22.234], [-7.041, 4.796, 22.234], [-4.833, 5.889, 22.234], [-10.196, 0.424, 22.234], [-7.988, 1.517, 22.234], [-9.565, 9.168, 22.234], [-7.357, 10.26, 22.234], [-12.72, 4.796, 22.234], [-12.247, 6.435, 23.967], [-10.038, 7.528, 23.967], [-7.83, 8.621, 23.967], [-5.622, 9.714, 23.967], [-10.985, 4.249, 23.967], [-8.776, 5.342, 23.967], [-6.568, 6.435, 23.967], [-4.36, 7.528, 23.967], [-9.723, 2.064, 23.967], [-7.514, 3.156, 23.967], [-5.306, 4.249, 23.967], [-3.098, 5.342, 23.967]]}, "run_times": ["search of a film's placings with PET-MAD (120 atoms): 123 s on 16 vCPUs (AMD EPYC).", "r²SCAN+rVV10 relaxation of a slab (120 atoms): 543 s on 60 vCPUs (AMD EPYC).", "r²SCAN+rVV10 relaxation of a slab, 4 runs (48 to 72 atoms): 53 to 477 s each on 16 vCPUs (AMD EPYC, Intel Xeon).", "r²SCAN+rVV10 levels of a slab (120 atoms): 236 s on 60 vCPUs (AMD EPYC)."]}